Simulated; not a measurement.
{"formula": "(NH4)2ReI6", "space_group": "P4/mnc", "property": "electric field gradients and quadrupole couplings", "method": {"name": "r²SCAN+rVV10", "program": "dft", "known_error": "In our tests on 74 crystals, none a known magnet or with a U, 83 quadrupole couplings lay typically 10% from the measured ones, but small ones can be far off, and in four salts with nearly degenerate d orbitals Fe's Mössbauer splittings were mostly 1.6 to 3 times too large."}, "notes": ["The gradients are for atoms at rest. Vzz is the tensor's principal value of largest size. A coupling is the size of eQVzz/h, for the isotope's tabulated quadrupole moment Q (Stone, IAEA, INDC(NDS)-0833, 2021). A site's number counts its element's sites in the structure's order. The gradients are calculated with harder PAW data than usual, which can change the gradients at elements other than Re by about a tenth.", "Spin–orbit coupling is left out, which can move the gradients at and beside Re and I. In our tests it moved some heavy elements' by next to nothing, and Bi's in Bi₂Se₃ by over half.", "The gradients are those of the magnetic state, whose order, uneven filling of the orbitals or slight distortion can give a site a gradient or an asymmetry that the structure's symmetry forbids. Where it makes a site's atoms differ, the largest is given. An NQR line leaves out the hyperfine field of that order, which would split it.", "Our tests had no ²H, and no ¹⁴N in a molecule. Where water or a CH₃, NH₃ or NH₄ group turns, a measured coupling is an average, and can be far smaller.", "The remaining notes are on the crystal's structure and ground state.", "Without a U, the gap in r²SCAN+rVV10 of a compound with moments on an open d shell can be several times too narrow.", "The magnetic orders were compared without spin–orbit coupling, which is strong on Re, and can change which is lowest.", "r²SCAN+rVV10 can choose the wrong magnetic order, or give one to a crystal that really has none."], "values": {"sites": {"N": {"Vzz_1e21_V_per_m2": -0.064, "asymmetry": 0.28, "isotope": "14N", "quadrupole_coupling_size_MHz": 0.032, "highest_NQR_line_MHz": 0.026}, "H": {"Vzz_1e21_V_per_m2": 3.04, "asymmetry": 0.01, "isotope": "2H", "quadrupole_coupling_size_MHz": 0.21, "highest_NQR_line_MHz": 0.158}, "Re": {"Vzz_1e21_V_per_m2": 3.68, "asymmetry": 0.0, "Vzz_axis": "along c (towards a neighbouring I)", "isotope": "187Re", "quadrupole_coupling_size_MHz": 173, "highest_NQR_line_MHz": 51.8}, "I1": {"Vzz_1e21_V_per_m2": 48.0, "asymmetry": 0.0, "isotope": "127I", "quadrupole_coupling_size_MHz": 798, "highest_NQR_line_MHz": 239}, "I2": {"Vzz_1e21_V_per_m2": 48.7, "asymmetry": 0.1, "isotope": "127I", "quadrupole_coupling_size_MHz": 811, "highest_NQR_line_MHz": 243}}}, "structure": {"cell": {"a": 7.749, "c": 11.781}, "sites": [["N", "4d", 0, 0.5, 0.25], ["H", "16i", 0.0013, 0.3922, 0.1994], ["Re", "2a", 0, 0, 0], ["I", "4e", 0, 0, 0.233], ["I", "8h", 0.197, 0.2925, 0]], "relaxed_in": "r²SCAN+rVV10", "starting_structure": "a measured one from the Crystallography Open Database"}, "ground_state": {"method": "r²SCAN+rVV10", "program": "dft", "energy_above_hull_meV_per_atom": 8, "magnetic_order": "antiferromagnetic"}, "notes_on_the_results": {"notes": ["By Löwdin's projections, Re's d orbitals hold 5.61 electrons, and dxy + dx²−y² − (dxz + dyz)/2 − dz² is +0.03, with z along the axis of Vzz. These counts move charge from anions to cations, so they compare only between sites with like neighbours, and to about 0.03 electron. A positive imbalance makes Vzz more positive, but uneven p orbitals, which aren't counted, often outweigh it."]}, "run_times": {"this_property": ["r²SCAN+rVV10 single point with electric field gradients (34 atoms, 64 k-points, spin-polarised, 800 eV cutoff): 2.2 min on 16 vCPUs (Intel Xeon).", "r²SCAN+rVV10 single point (34 atoms, 64 k-points, spin-polarised): 1.7 min on 16 vCPUs (Intel Xeon).", "Together these used 62 vCPU-minutes."]}}